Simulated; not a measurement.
{"formula": "BaCuF6", "space_group": "R-3m", "property": "optical response and colour of a metal", "method": {"name": "r²SCAN", "program": "dft", "known_error": "In our tests on 21 metals, its reflectance near 633 nm missed the measured one by 4 percentage points in the median, but by 19 to 28 in copper, TiN and AuAl₂, and in an earlier test by 38 in VN."}, "notes": ["The spectrum is that of independent particles, without local fields or spin–orbit coupling. The free electrons' damping isn't calculated, but taken as 0.1 eV. The transitions between bands are smeared by 0.1 eV, and their lifetimes, which would smooth peaks and dips, are left out.", "A reflectance is a flat surface's at normal incidence, and the colour is that of its mirror reflection in daylight. They and ε are means over polarisations. The film is free-standing and has that mean ε, and the sunlight is AM1.5G. The sphere is far smaller than the wavelength, and a value for a range is a mean over photon energy. The dip is the lowest clear local minimum from 390 to 750 nm, and its place is only rough.", "These are the figures of the magnetic order that is given, and can change much with that order. The plasma energy and colour can be far off if the moments are false.", "The lowest plasmon is taken as the first energy at which ε₁ rises through zero with an ε₂ under 2, or under 5 if that zero is sharp. The strongest peak of energy loss can lie far higher.", "The remaining notes are on the crystal's structure and ground state.", "Without a U, r²SCAN can turn an insulating oxide or halide with moments into a metal.", "r²SCAN can give a metal moments that are too large, or that the real one lacks, and can choose the wrong order."], "caution": "The crystal's structure or ground state is in some doubt; see the notes after the results.", "structure": {"cell": {"a": 5.159, "c": 14.381}, "sites": [["Ba", "3a", 0, 0, 0], ["Cu", "3b", 0, 0, 0.5], ["F", "18h", 0.1642, 0.8358, 0.426]], "relaxed_in": "r²SCAN", "starting_structure": "a calculated one from the Alexandria database"}, "values": {"unscreened_plasma_energy_of_free_electrons_eV": 1.03, "least_unscreened_plasma_energy_over_polarisations_eV": 0.27, "polarisation_of_plasmon_and_onset": "across c", "lowest_plasmon_eV": 0.9, "interband_onset_eV": null, "width_of_clear_window_above_plasmon_eV": 0.43, "reflectance_percent": {"450 nm": 22, "550 nm": 17, "633 nm": 9, "650 nm": 9}, "permittivity_at_633_nm": {"ε1": 3.2, "ε2": 1.0}, "dip_in_reflectance": {"wavelength_nm": 690, "reflectance_percent": 6}, "interband_ε2": {"0.5 eV": 1.8, "0.75 eV": 0.0, "1 eV": 0.02, "1.25 eV": 0.77, "1.5 eV": 3.8, "2 eV": 0.99, "3 eV": 1.4, "5 eV": 2.0}, "colour_CIELAB": {"L*": 47, "a*": -17, "b*": -5, "C*": 17}, "sunlight_absorbed_by_an_opaque_piece_percent": 81, "daylight_through_a_10_nm_film_percent": 77, "width_of_hyperbolic_range_eV": 0.52, "absorption_of_a_small_sphere_in_water_um2_per_um3": {"400 to 700 nm": 14, "700 to 1350 nm": 5.3}, "mean_interband_ε2_from_800_to_2500_nm": 0.8}, "ground_state": {"method": "r²SCAN", "program": "dft", "energy_above_hull_meV_per_atom": 37, "magnetic_order": "ferromagnetic", "kind_of_order_is_decided_in_this_method": false}, "notes_on_the_results": {"notes": ["The free electrons' plasma energy is 1.03 eV (1.2 across c and 0.3 along c). The plasmon is given for light polarised across c, where the crystal conducts best. With the transitions between bands, the lowest plasmon lies at 0.90 eV, where that polarisation's ε₁ rises through zero and ε₂, with the free electrons' part, is 0.21. By axis, the lowest plasmons are: 0.90 eV across c and 1.73 eV along c.", "Up to 8 eV, the mean ε₂ of the transitions between bands has local peaks of 5.1 at 1.6 eV, 4.7 at 2.6 eV, 2.3 at 3.6 eV and 4.2 at 4.3 eV. For light polarised across c, the ε₂ of the transitions between bands is already over 1 at 0.3 eV, the lowest energy that is looked at, so no onset is given. But it falls under 1 higher up. Counting only energies below 5 eV, it stays there longest from 0.56 eV, and that stretch ends at 1.34 eV. It stays under 1 from the plasmon up to 1.34 eV, which is a clear window of 0.43 eV.", "At 633 nm, depending on the polarisation, it reflects 8% across c and 11% along c, a contrast of 2 points by the unrounded values.", "Between 0.5 and 5 eV, a small sphere of it in water absorbs with its most prominent peak at 0.71 eV, where its cross-section for each volume is 115 μm² per μm³ and ε is −3.5 + 0.44i for the polarisation that absorbs most. The sphere's plasmon needs ε₁ near −3.5 and a small ε₂.", "From 0.36 eV to 0.88 eV the crystal is hyperbolic: ε₁ is negative for one polarisation and positive for another, and in both larger in size than ε₂. The loss matters least at 0.66 eV, where ε is −5.1 + 0.60i across c and 4.7 + 0.03i along c. Its lower end is set by the negative ε₁, and just beyond it ε is −28 + 31i across c. Its upper end is set by the negative ε₁, and just beyond it ε is −0.19 + 0.22i across c.", "The remaining notes are on the crystal's structure and ground state.", "Another structure of this formula, one from Alexandria in space group R-3m too but with its atoms arranged differently, lies 26 meV per atom below the crystal.", "The magnetic order is undecided, since the lowest states are too close to rank with confidence.", "The Cu ions lie on a symmetry axis and, by a rough count from the net moment, may have their d level partly filled. Uniform strains that split it led to no clearly lower state, but no run started from a Jahn–Teller distortion that alternates from ion to ion. So r²SCAN could have missed a gap that needs such a distortion, or an order of the orbitals or charges."]}, "run_times": {"this_property": ["r²SCAN single point with independent-particle optics (8 atoms, 800 k-points, 77 bands, k·p interpolation between the k-points, spin-polarised): 75 s on 4 vCPUs (AMD EPYC)."]}}